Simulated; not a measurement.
{"formula": "K2MnTiS4", "space_group": "Fddd", "property": "electric field gradients and quadrupole couplings", "method": {"name": "r²SCAN+rVV10", "program": "dft", "known_error": "In our tests on 74 crystals, none a known magnet or with a U, 83 quadrupole couplings lay typically 10% from the measured ones, but small ones can be far off, and in four salts with nearly degenerate d orbitals Fe's Mössbauer splittings were mostly 1.6 to 3 times too large."}, "notes": ["The gradients are for atoms at rest. Vzz is the tensor's principal value of largest size. A coupling is the size of eQVzz/h, for the isotope's tabulated quadrupole moment Q (Stone, IAEA, INDC(NDS)-0833, 2021).", "The gradients are those of the magnetic state, whose order, uneven filling of the orbitals or slight distortion can give a site a gradient or an asymmetry that the structure's symmetry forbids. Where it makes a site's atoms differ, the largest is given. An NQR line leaves out the hyperfine field of that order, which would split it.", "The remaining notes are on the crystal's structure and ground state.", "Without a U, the gap in r²SCAN+rVV10 of a compound with moments on an open d shell can be several times too narrow.", "r²SCAN+rVV10 can choose the wrong magnetic order, or give one to a crystal that really has none."], "structure": {"origin_choice": 2, "cell": {"a": 5.766, "b": 12.969, "c": 22.734}, "sites": [["K", "16g", 0.125, 0.125, 0.3033], ["Mn", "8a", 0.125, 0.125, 0.125], ["Ti", "8b", 0.125, 0.125, 0.625], ["S", "32h", 0.1141, 0.2737, 0.8205]], "relaxed_in": "r²SCAN+rVV10", "starting_structure": "a calculated one from the Alexandria database"}, "values": {"sites": {"K": {"Vzz_1e21_V_per_m2": 1.27, "asymmetry": 0.29, "isotope": "39K", "quadrupole_coupling_size_MHz": 1.85, "highest_NQR_line_MHz": 0.938}, "Mn": {"Vzz_1e21_V_per_m2": -3.96, "asymmetry": 0.44, "Vzz_axis": "along a", "isotope": "55Mn", "quadrupole_coupling_size_MHz": 31.6, "highest_NQR_line_MHz": 9.16}, "Ti": {"Vzz_1e21_V_per_m2": -2.43, "asymmetry": 0.45, "isotope": "49Ti", "quadrupole_coupling_size_MHz": 14.5, "highest_NQR_line_MHz": 3.05}, "S": {"Vzz_1e21_V_per_m2": 2.06, "asymmetry": 0.14, "isotope": "33S", "quadrupole_coupling_size_MHz": 3.46, "highest_NQR_line_MHz": 1.74}}}, "ground_state": {"method": "r²SCAN+rVV10", "program": "dft", "energy_above_hull_meV_per_atom": 51, "magnetic_order": "antiferromagnetic"}, "notes_on_the_results": {"notes": ["By Löwdin's projections, Mn's d orbitals hold 5.42 electrons, and dxy + dx²−y² − (dxz + dyz)/2 − dz² is −0.06, with z along the axis of Vzz. These counts move charge from anions to cations, so they compare only between sites with like neighbours, and to about 0.03 electron. A positive imbalance makes Vzz more positive, but uneven p orbitals, which aren't counted, often outweigh it."]}, "run_times": {"this_property": ["r²SCAN+rVV10 single point with electric field gradients (16 atoms, 120 k-points, spin-polarised): 59 s on 16 vCPUs (Intel Xeon).", "r²SCAN+rVV10 single point (16 atoms, 120 k-points, spin-polarised): 2.1 min on 16 vCPUs (Intel Xeon).", "Together these used 50 vCPU-minutes."]}}